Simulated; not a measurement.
{"formula": "Ba2In2Sn2As", "space_group": "C2/m", "property": "orbital make-up of the electronic states", "method": {"name": "r²SCAN, with Löwdin's projections of the states", "program": "our DFT code", "known_error": "In our tests on 61 crystals, our DFT code and VASP agreed within 0.05 eV on a centre and 1 point on a share nine times in ten, but another choice of orbitals often changes a share by 10 to 60% of itself, and typically moves a centre by 0.1 eV, or by 0.3 for an early metal's d and 0.7 for a metal's p."}, "notes": ["Our DFT code projects the states on free atoms' orbitals, made orthogonal by Löwdin's method, and our own script averages over energy, so counts and shares are approximate.", "A shell's centre is the mean energy of the middle 80% of its filled states, over all its element's atoms, and its marks are the means around their 10% and 90% points. Its count includes its share of the bonds, so a formally empty shell has one too.", "Energies are from the Fermi level, and states are counted down to −17 eV. A shell may have gaps between its marks, so its centre is a mean and needn't be a level. Weight in a distant band can pull a mark far out, and the centre too.", "Densities of states are of both spins, and are converged to about 5%, except beside narrow peaks and in dips. Those at the Fermi level are averaged over about 0.1 eV, so beside a steep edge they take in its tail.", "The rest of the states lies in shells that aren't named, such as most elements' outer s, or in no orbital, as between the atoms. Most metals' empty p shells aren't projected on, so their neighbours' counts and shares take in part of that weight.", "The empty d shell of Ba is projected on for the shares, and not for the counts.", "The d shell of Ba is wide enough to take in part of the neighbours' states, so its weight at the Fermi level can be too high.", "These states are calculated without spin–orbit coupling, which would split Ba 5p, In 5p and Sn 5p."], "values": {"filled_shells": {"Ba 5p": {"electrons_per_atom": 6.0, "centre_eV": -13.79, "lower_mark_eV": -14.1, "upper_mark_eV": -13.2}, "In 5s": {"electrons_per_atom": 1.4, "centre_eV": -4.68, "lower_mark_eV": -8.0, "upper_mark_eV": -1.2}, "In 5p": {"electrons_per_atom": 1.8, "centre_eV": null, "lower_mark_eV": null, "upper_mark_eV": -0.6}, "Sn 5s": {"electrons_per_atom": 1.6, "centre_eV": -6.8, "lower_mark_eV": -8.9, "upper_mark_eV": -3.3}, "Sn 5p": {"electrons_per_atom": 3.0, "centre_eV": -1.94, "lower_mark_eV": -6.2, "upper_mark_eV": -0.5}, "As 4s": {"electrons_per_atom": 1.6, "centre_eV": -10.22, "lower_mark_eV": -12.1, "upper_mark_eV": -7.9}, "As 4p": {"electrons_per_atom": 4.4, "centre_eV": -2.01, "lower_mark_eV": -5.3, "upper_mark_eV": -1.0}}, "states_at_the_fermi_level_per_eV_per_atom": 0.22, "mean_states_per_eV_per_atom_in_ranges_from_the_fermi_level": {"−1.5 to 0 eV": 0.62, "−0.3 to 0 eV": 0.28, "0 to 0.3 eV": 0.2, "0 to 1.5 eV": 0.38}, "shares_at_the_fermi_level_percent": {"Sn 5p": 36, "In 5p": 26, "Ba 5d": 20, "In 5s": 9, "As 4p": 4, "Sn 5s": 3, "the rest": 3}, "states_at_the_fermi_level_per_eV_per_atom_of_its_element": {"Ba 5d": 0.15, "In 5s": 0.071, "In 5p": 0.19, "Sn 5s": 0.019, "Sn 5p": 0.27, "As 4s": 0.004, "As 4p": 0.053}}, "structure": {"cell": {"a": 13.242, "b": 4.347, "c": 8.409, "beta": 107.59}, "sites": [["Ba", "4i", 0.4982, 0, 0.2747], ["In", "4i", 0.2128, 0, 0.1274], ["Sn", "4i", 0.2024, 0, 0.5754], ["As", "2a", 0, 0, 0]], "relaxed_in": "r²SCAN", "starting_structure": "a calculated one from the Alexandria database"}, "ground_state": {"method": "r²SCAN", "program": "our DFT code", "energy_above_hull_meV_per_atom": 116, "magnetic_order": "none"}, "notes_on_the_results": {"notes": ["Part of In 5p lies far down, among the s bands, which pull its lower mark down to −9.1 eV, and can pull its centre too, which comes out at −3.06 eV, so neither is given as a value.", "Within 1.5 eV of the Fermi level the density of states, per eV and atom and averaged over about 0.1 eV, is highest (1.00) at −1.30 eV. It stays above half of that from −2.08 to −0.48 eV, which reaches beyond those 1.5 eV. Within 1.5 eV of the Fermi level it is lowest (0.19) at +0.45 eV."]}, "run_times": {"this_property": ["Our DFT code, r²SCAN single point with density of states, 2 runs (7 atoms, 405 k-points, 2,048-point k-mesh for the density of states): 55 to 89 s each on 16 vCPUs (Intel Xeon).", "Of these, the runs added for the analysis of the shells (methods run: r²SCAN) used 24 vCPU-minutes.", "Of these, the runs added for the analysis of the Fermi level (methods run: r²SCAN) used 15 vCPU-minutes.", "A calculation may also rest on runs that weren't added for it."]}}